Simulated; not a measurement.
{"formula": "Sr2PtAl7", "space_group": "P-4m2", "property": "orbital make-up of the electronic states", "method": {"name": "r²SCAN, with Löwdin's projections of the states", "program": "our DFT code", "known_error": "In our tests on 61 crystals, our DFT code and VASP agreed within 0.05 eV on a centre and 1 point on a share nine times in ten, but another choice of orbitals often changes a share by 10 to 60% of itself, and typically moves a centre by 0.1 eV, or by 0.3 for an early metal's d and 0.7 for a metal's p."}, "notes": ["Our DFT code projects the states on free atoms' orbitals, made orthogonal by Löwdin's method, and our own script averages over energy, so counts and shares are approximate.", "A shell's centre is the mean energy of the middle 80% of its filled states, over all its element's atoms, and its marks are the means around their 10% and 90% points. Its count includes its share of the bonds, so a formally empty shell has one too.", "Energies are from the Fermi level, and states are counted down to −12 eV, or −17 for Al 3p. A shell may have gaps between its marks, so its centre is a mean and needn't be a level. Weight in a distant band can pull a mark far out, and the centre too.", "Densities of states are of both spins, and are converged to about 5%, except beside narrow peaks and in dips. Those at the Fermi level are averaged over about 0.1 eV, so beside a steep edge they take in its tail.", "The rest of the states lies in shells that aren't named, such as most elements' outer s, or in no orbital, as between the atoms. Most metals' empty p shells aren't projected on, so their neighbours' counts and shares take in part of that weight.", "The empty d shell of Sr is projected on for the shares, and not for the counts.", "The d shell of Sr is wide enough to take in part of the neighbours' states, so its weight at the Fermi level can be too high.", "These states are calculated without spin–orbit coupling, which would split Pt 5d."], "values": {"filled_shells": {"Pt 5d": {"electrons_per_atom": 9.1, "centre_eV": -3.46, "lower_mark_eV": -4.8, "upper_mark_eV": -1.8}, "Al 3p": {"electrons_per_atom": 2.4, "centre_eV": -2.95, "lower_mark_eV": -6.8, "upper_mark_eV": -0.6}}, "states_at_the_fermi_level_per_eV_per_atom": 0.34, "mean_states_per_eV_per_atom_in_ranges_from_the_fermi_level": {"−1.5 to 0 eV": 0.42, "−0.3 to 0 eV": 0.35, "0 to 0.3 eV": 0.29, "0 to 1.5 eV": 0.31}, "shares_at_the_fermi_level_percent": {"Al 3p": 53, "Sr 4d": 24, "Pt 5d": 7, "the rest": 15}, "states_at_the_fermi_level_per_eV_per_atom_of_its_element": {"Sr 4d": 0.41, "Pt 5d": 0.25, "Al 3p": 0.26}}, "structure": {"cell": {"a": 4.317, "c": 11.376}, "sites": [["Sr", "2g", 0, 0.5, 0.2441], ["Pt", "1a", 0, 0, 0], ["Al", "1b", 0.5, 0.5, 0], ["Al", "1c", 0.5, 0.5, 0.5], ["Al", "1d", 0, 0, 0.5], ["Al", "2g", 0, 0.5, 0.64], ["Al", "2g", 0, 0.5, 0.8755]], "relaxed_in": "r²SCAN", "starting_structure": "a calculated one from the Alexandria database"}, "ground_state": {"method": "r²SCAN", "program": "our DFT code", "energy_above_hull_meV_per_atom": 87, "magnetic_order": "none"}, "notes_on_the_results": {"notes": ["Within 1.5 eV of the Fermi level the density of states, per eV and atom and averaged over about 0.1 eV, is highest (0.56) at −0.65 eV. Within 1.5 eV of the Fermi level it is lowest (0.20) at +0.30 eV."]}, "run_times": {"this_property": ["Our DFT code, r²SCAN single point with density of states, 2 runs (10 atoms, 192 k-points, 1,350-point k-mesh for the density of states): 14 to 21 s each on 16 vCPUs.", "Of these, the runs added for the analysis of the shells (methods run: r²SCAN) used 5.6 vCPU-minutes.", "Of these, the runs added for the analysis of the Fermi level (methods run: r²SCAN) used 3.7 vCPU-minutes.", "A calculation may also rest on runs that weren't added for it."]}}